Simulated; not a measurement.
{"formula": "Li3VCl6", "space_group": "C2", "property": "orbital make-up of the electronic states", "method": {"name": "r²SCAN+U (U = 1 eV on V), with Löwdin's projections of the states", "program": "our DFT code", "known_error": "In our tests on eleven compounds of Cr to Ni, VASP's U, which acts on other orbitals than our DFT code's, gave the d states 1 to 9 points more of the valence edge, in one made the lowest empty state another band's, and moved the d states' centre up by up to 0.4 eV and the anion's p down by up to 0.6 in the five where those were compared, while another choice of orbitals often changes a share by 10 to 60% of itself."}, "notes": ["Our DFT code projects the states on free atoms' orbitals, made orthogonal by Löwdin's method, and our own script averages over energy, so counts and shares are approximate.", "A shell's centre is the mean energy of the middle 80% of its filled states, over all its element's atoms, and its marks are the means around their 10% and 90% points. Its count includes its share of the bonds, so a formally empty shell has one too.", "Energies are from the valence-band top, and states are counted down to −17 eV. A shell may have gaps between its marks, so its centre is a mean and needn't be a level. Weight in a distant band can pull a mark far out, and the centre too.", "The U lowers the filled states of the shell that it acts on and raises the empty ones, so these figures depend on its size.", "The shares of the highest filled and the lowest empty state are means over any states that are degenerate with them. Those within 0.3 eV can differ, since a flatter band nearby can outweigh that state.", "The rest of the states lies in shells that aren't named, such as most elements' outer s, or in no orbital, as between the atoms. Most metals' empty p shells aren't projected on, so their neighbours' counts and shares take in part of that weight.", "The remaining notes are on the crystal's structure and ground state.", "In our tests on five chlorides and bromides, the gap in r²SCAN with a U was up to 1.5 eV too narrow.", "r²SCAN+U can choose the wrong magnetic order, or give one to a crystal that really has none."], "caution": "The crystal's structure or ground state is in some doubt; see the notes after the results.", "values": {"filled_shells": {"V 3d": {"electrons_per_atom": 3.4, "centre_eV": -1.87, "lower_mark_eV": -4.8, "upper_mark_eV": -0.1}, "Cl 3p": {"electrons_per_atom": 5.6, "centre_eV": -2.37, "lower_mark_eV": -3.8, "upper_mark_eV": -1.2}}, "shares_within_0.3_eV_of_the_valence_band_top_percent": {"V 3d": 67, "Cl 3p": 32, "the rest": 2}, "shares_within_0.3_eV_of_the_conduction_band_bottom_percent": {"V 3d": 87, "Cl 3p": 12, "the rest": 2}, "shares_of_the_highest_filled_state_percent": {"V 3d": 62, "Cl 3p": 38, "the rest": 1}, "shares_of_the_lowest_empty_state_percent": {"V 3d": 90, "Cl 3p": 8, "the rest": 2}, "other_spins_edge_below_the_valence_band_top_eV": 0.92, "other_spins_edge_above_the_conduction_band_bottom_eV": 1.24, "top_and_bottom_have_opposite_spins": false}, "structure": {"cell": {"a": 6.303, "b": 10.743, "c": 6.293, "beta": 109.5}, "sites": [["Li", "2a", 0, 0, 0], ["Li", "2a", 0, 0.3346, 0], ["Li", "2b", 0, 0.5097, 0.5], ["V", "2a", 0, 0.6697, 0], ["Cl", "4c", 0.2266, 0.5117, 0.2375], ["Cl", "4c", 0.2366, 0.8299, 0.226], ["Cl", "4c", 0.2391, 0.6649, 0.7723]], "relaxed_in": "r²SCAN+U (U = 1 eV on V)", "starting_structure": "a calculated one, made by putting other elements into a structure from the Materials Project or the Crystallography Open Database and relaxing it with the learned potential PET-OMat"}, "ground_state": {"method": "r²SCAN+U", "program": "our DFT code", "energy_above_hull_meV_per_atom": 7, "magnetic_order": "ferromagnetic", "kind_of_order_is_decided_in_this_method": false}, "notes_on_the_results": {"notes": ["The remaining notes are on the crystal's structure and ground state.", "The magnetic order is undecided, since the lowest states are too close to rank with confidence.", "The gap depends on the order: in r²SCAN+U and on the same k-points, another state, with opposed spins and no net moment, has a gap that is 0.18 eV wider.", "The electrons with a U may settle in several states, and this is the lowest that a search found in this cell."]}, "run_times": {"this_property": ["Our DFT code, r²SCAN+U single point with density of states (10 atoms, 5×5×5 k-mesh, 1,210-point k-mesh for the density of states, spin-polarised): 81 s on 16 vCPUs (Intel Xeon)."]}}